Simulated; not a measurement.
{"formula": "TlPdRhF6", "space_group": "P312", "property": "magnetic ordering temperature, exchange couplings and magnons", "method": {"name": "r²SCAN fit to collinear orders' energies, with a classical Monte Carlo", "program": "The DFT code and UppASD 6.0.2", "known_error": "On insulators in our tests, it came within a quarter of the measured ordering temperature for 8 of 17, and was mostly too high."}, "notes": ["The couplings are from the energies of collinear orders, with the relaxed crystal held. 14 runs were made, in cells of up to 36 atoms. The k-meshes have 16 to 36 points.", "The magnons are from linear spin-wave theory without anisotropy.", "The Curie–Weiss temperature is much rougher than an ordering temperature, and can have the wrong sign where couplings compete.", "A coupling's neighbours are the number of such pairs that an atom of its first site has, on average.", "With the same couplings, quantum spins S would have mean-field and Curie–Weiss temperatures (S + 1)/S times as large as these classical ones.", "The values leave out spin–orbit coupling.", "The remaining notes are on the crystal's structure and ground state.", "r²SCAN can choose the wrong magnetic order, or give one to a crystal that really has none."], "caution": "The crystal's structure or ground state is in some doubt; see the notes after the results.", "structure": {"cell": {"a": 5.55, "c": 5.955}, "sites": [["Tl", "1a", 0, 0, 0], ["Pd", "1d", "1/3", "2/3", 0.5], ["Rh", "1f", "2/3", "1/3", 0.5], ["F", "6l", 0.3745, 0.0278, 0.6837]], "relaxed_in": "r²SCAN", "starting_structure": "a calculated one from the Alexandria database"}, "values": {"neel_temperature_K": 3.6, "mean_field_temperature_K": 4.6, "curie_weiss_temperature_K": -0.83, "model_keeps_the_order": true, "magnon_bandwidth_meV": 1.4, "fastest_magnon_speed_km_per_s": 0.64, "slowest_magnon_speed_km_per_s": 0.44, "mean_spins_with_what_they_induce_μB": {"Pd": 2.0}, "chief_couplings": [{"pair": "Pd–Pd", "distance_Å": 5.55, "neighbours": 6, "spins": "parallel", "J_meV": 0.08}, {"pair": "Pd–Pd", "distance_Å": 5.96, "neighbours": 2, "spins": "opposed", "J_meV": -0.22}, {"pair": "Pd–Pd", "distance_Å": 8.14, "neighbours": 6, "spins": "opposed", "J_meV": -0.05}, {"pair": "Pd–Pd", "distance_Å": 8.14, "neighbours": 6, "spins": "opposed", "J_meV": 0.01}]}, "ground_state": {"method": "r²SCAN", "program": "dft", "energy_above_hull_meV_per_atom": 26, "magnetic_order": "antiferromagnetic"}, "notes_on_the_results": {"notes": ["They are fitted to E = −Σ J e·e over pairs of unit vectors, so a positive J favours parallel spins. There are 4 couplings, out to 8.1 Å, which take in those of longer bonds. The fit misses the energies by 0.00 meV per spin, where those energies span 0.85 meV per spin.", "All of one atom's couplings add up to: Pd +1.19 meV. In such a sum each counts as positive where it favours this order. In the model, parallel spins lie 0.70 meV per spin above this order, with the structure held.", "In the model this order is stable against every small turn, so no spiral, canting or other order lies lower.", "The remaining notes are on the crystal's structure and ground state.", "Without a U, the gap in r²SCAN of a compound with moments on an open d shell can be several times too narrow."]}, "run_times": {"this_property": ["r²SCAN single point, 6 runs (18 atoms, spin-polarised): from 9 s to 36 s (both of those: 32 k-points) on 4 vCPUs, summing to 1.9 min.", "r²SCAN single point, 8 runs (36 atoms, 16 k-points, spin-polarised): 12 to 35 s each on 16 vCPUs (Intel Xeon), summing to 2.7 min.", "UppASD, classical Heisenberg Monte Carlo temperature scan with the model's ground state and spin waves (2 spins and 20 couplings per cell, supercells of some thousands of spins): 25 s on 16 vCPUs (AMD EPYC).", "Together these used 58 vCPU-minutes."]}}